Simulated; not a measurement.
{"material": "Pb(001) on Ti-ended Ti₃SiC₂(0001) (312 MAX structure)", "family": "metal films on conducting carbides and nitrides", "design": {"metal": "Pb(001)", "substrate": "Ti3SiC2(0001):Ti"}, "interface": "Pb(001) on Ti-ended Ti₃SiC₂(0001) (312 MAX structure)", "metal_structure": "fcc", "model": "A clean film on a clean face, at 0 K. It is strained to a common cell with at least six of its atoms to a layer, and never to a smaller one or a multiple of that, even where the two lattices match, so it usually meets the face at many different sites. The work of adhesion is the work to part them, or twice the metal's surface energy if that is less. The contact angle follows from it by the Young–Dupré equation.", "method": "r²SCAN+rVV10 with PAW at 450 eV, in the DFT code. The learned potential PET-MAD searched for the face's reconstruction and the film's placing, and DFT relaxed the lowest that it found, with the ceramic's lower half held and the film's outer layers rigid. There is no dipole correction. Each material's crystal and surface energy, and an insulator's band edges, were calculated once beforehand, and aren't among this design's timed runs.", "check_against_measurements": {"summary": "The work of adhesion was compared with published wetting, mostly read at second hand (Samsonov 1980, Xiao 1996, Nicholas 1998, Frage 2002, and others). Nearly all is of liquid drops, whose works were divided by 0.78, the median ratio of the liquids' measured tensions to the calculated surface energies. Only six pairs on these crystals were scored, too few for a verdict. Changes between Ag, Cu, Co and Ni on TiN were 0.89 J/m² off, against 1.68 for predicting none. The one change of substrate was 2.7 J/m² off, against a single doubtful angle for Co on ZrN, so the least change is supported only for a change of metal. On TiN and TiC, Ag, Cu, Co and Sn came out 0.5 to 1.2 J/m² too high. Pairs that reacted in the laboratory or were disputed were left out, though some are allowed here, such as Co on TiC. The angle was not scored, and the height is unchecked. Those six are all on the rock salt structure. Two that were found later, Cu on Mo₂C and Ag on Ti₂SnC, were missed by 0.1 and 0.2 J/m². The second was calculated to wet fully, so its value is just twice silver's surface energy. The other structures are unchecked, as are films of Sb, Bi and compounds.", "properties": {"work of adhesion": {"bar": "missed, with an error in a change of 1.30 J/m² where at most 0.45 was allowed, on 4 independent changes where 8 were needed", "least_change_taken_as_resolved": "1.5 J/m²"}}}, "warnings": ["This face's ending names its highest atoms, or an ionic crystal's highest cation, which needn't make up its whole outer plane."], "work_of_adhesion_J_per_m2": 0.93, "work_to_part_J_per_m2": 2.54, "work_to_part_before_sides_relax_J_per_m2": 2.94, "work_to_part_by_PET_MAD_J_per_m2": 2.27, "given_back_as_sides_relax_J_per_m2": {"film": 0.39, "ceramic": 0.02}, "contact_angle_degrees": 0, "metal_surface_energy_J_per_m2": 0.47, "ceramic_surface_energy_mean_of_both_faces_J_per_m2": 3.21, "first_layer_above_highest_ceramic_atom_angstrom": 2.41, "first_layer_to_nearest_ceramic_atom": {"Pb–Ti": {"least_angstrom": 2.8, "mean_angstrom": 2.85, "film_atoms": 8, "film_atoms_near_the_least": 8, "near_means_within_angstrom": 0.35}, "Pb–C": {"least_angstrom": 3.56, "mean_angstrom": 3.7, "film_atoms": 8, "film_atoms_near_the_least": 8, "near_means_within_angstrom": 0.35}, "Pb–Si": {"least_angstrom": 9.23, "mean_angstrom": 9.29, "film_atoms": 8, "film_atoms_near_the_least": 8, "near_means_within_angstrom": 0.35}}, "in_the_top_angstrom_of_a_cell_of_the_bare_face": "1 Ti", "area_angstrom2": 97.4, "film_principal_strains": [0.0437, -0.0492], "angle_as_laid_between_film_shortest_in_plane_bond_and_face_shortest_repeat_degrees": 5.2, "k_mesh": [3, 2, 1], "crystals": ["Ti₃SiC₂ is indexed in P63/mmc, with a = 3.062 Å, c = 17.650 Å, as DFT relaxed it. It started from the Crystallography Open Database's entry 9009647, which PET-MAD relaxed first."], "structure_relaxed_by_PET_MAD": {"cell_angstrom": [[7.654, -2.651, 0.0], [6.123, 10.605, 0.0], [0.0, 0.0, 37.2]], "elements": ["Ti", "Ti", "Ti", "Ti", "Ti", "Ti", "Ti", "Ti", "Ti", "Ti", "Ti", "Ti", "C", "C", "C", "C", "C", "C", "C", "C", "C", "C", "C", "C", "Ti", "Ti", "Ti", "Ti", "Ti", "Ti", "Ti", "Ti", "Ti", "Ti", "Ti", "Ti", "C", "C", "C", "C", "C", "C", "C", "C", "C", "C", "C", "C", "Ti", "Ti", "Ti", "Ti", "Ti", "Ti", "Ti", "Ti", "Ti", "Ti", "Ti", "Ti", "Si", "Si", "Si", "Si", "Si", "Si", "Si", "Si", "Si", "Si", "Si", "Si", "Ti", "Ti", "Ti", "Ti", "Ti", "Ti", "Ti", "Ti", "Ti", "Ti", "Ti", "Ti", "C", "C", "C", "C", "C", "C", "C", "C", "C", "C", "C", "C", "Ti", "Ti", "Ti", "Ti", "Ti", "Ti", "Ti", "Ti", "Ti", "Ti", "Ti", "Ti", "C", "C", "C", "C", "C", "C", "C", "C", "C", "C", "C", "C", "Ti", "Ti", "Ti", "Ti", "Ti", "Ti", "Ti", "Ti", "Ti", "Ti", "Ti", "Ti", "Si", "Si", "Si", "Si", "Si", "Si", "Si", "Si", "Si", "Si", "Si", "Si", "Pb", "Pb", "Pb", "Pb", "Pb", "Pb", "Pb", "Pb", "Pb", "Pb", "Pb", "Pb", "Pb", "Pb", "Pb", "Pb", "Pb", "Pb", "Pb", "Pb", "Pb", "Pb", "Pb", "Pb", "Pb", "Pb", "Pb", "Pb", "Pb", "Pb", "Pb", "Pb"], "positions_angstrom": [[9.189, 3.497, 21.232], [4.588, 6.138, 21.229], [7.663, 6.156, 21.256], [7.642, 0.892, 21.206], [3.057, 3.549, 21.199], [6.134, 3.529, 21.219], [6.097, -1.739, 21.254], [1.522, 0.933, 21.221], [4.57, 0.917, 21.242], [10.71, 6.173, 21.32], [6.11, 8.837, 21.347], [9.166, 8.846, 21.322], [10.721, 4.412, 20.202], [6.12, 7.078, 20.238], [9.18, 7.068, 20.234], [9.178, 1.762, 20.127], [4.604, 4.402, 20.129], [7.672, 4.404, 20.155], [7.63, -0.87, 20.176], [3.045, 1.78, 20.162], [6.105, 1.774, 20.157], [12.231, 7.062, 20.234], [7.638, 9.72, 20.235], [4.569, -0.873, 20.219], [4.593, 7.962, 18.916], [7.646, 7.962, 18.925], [10.7, 7.95, 18.92], [3.062, 5.306, 18.863], [6.131, 5.306, 18.877], [9.194, 5.306, 18.896], [1.518, 2.653, 18.858], [4.584, 2.649, 18.859], [7.648, 2.653, 18.861], [6.109, 10.593, 18.915], [3.049, -0.009, 18.898], [6.103, 0.001, 18.879], [9.184, 3.539, 17.578], [4.595, 6.192, 17.59], [7.656, 6.192, 17.602], [7.641, 0.88, 17.572], [3.054, 3.534, 17.567], [6.119, 3.538, 17.571], [6.11, -1.775, 17.606], [1.518, 0.875, 17.595], [4.578, 0.876, 17.582], [10.715, 6.189, 17.61], [6.118, 8.836, 17.615], [9.175, 8.833, 17.613], [10.718, 4.428, 16.49], [6.124, 7.078, 16.5], [9.182, 7.074, 16.505], [9.178, 1.77, 16.469], [4.59, 4.425, 16.474], [7.655, 4.428, 16.481], [7.64, -0.894, 16.49], [3.049, 1.76, 16.478], [6.114, 1.766, 16.472], [12.241, 7.07, 16.506], [7.645, 9.717, 16.503], [4.58, -0.892, 16.496], [4.599, 7.963, 14.459], [7.657, 7.955, 14.461], [10.713, 7.947, 14.461], [3.06, 5.317, 14.451], [6.126, 5.319, 14.454], [9.19, 5.318, 14.457], [1.516, 2.64, 14.452], [4.582, 2.652, 14.45], [7.646, 2.661, 14.45], [-0.006, -0.013, 14.46], [3.051, -0.018, 14.457], [6.112, -0.017, 14.455], [10.715, 4.419, 12.421], [6.123, 7.07, 12.421], [9.185, 7.07, 12.421], [9.185, 1.768, 12.421], [4.592, 4.419, 12.421], [7.654, 4.419, 12.421], [7.654, -0.884, 12.421], [3.062, 1.768, 12.421], [6.123, 1.768, 12.421], [12.246, 7.07, 12.421], [7.654, 9.722, 12.421], [4.592, -0.884, 12.421], [9.184, 3.535, 11.312], [4.592, 6.186, 11.312], [7.654, 6.186, 11.312], [7.654, 0.884, 11.312], [3.062, 3.535, 11.312], [6.123, 3.535, 11.312], [6.123, -1.768, 11.312], [1.531, 0.884, 11.312], [4.592, 0.884, 11.312], [10.715, 6.186, 11.312], [6.123, 8.838, 11.312], [9.184, 8.838, 11.312], [4.592, 7.954, 10.032], [7.654, 7.954, 10.032], [10.715, 7.954, 10.032], [3.062, 5.303, 10.032], [6.123, 5.303, 10.032], [9.185, 5.303, 10.032], [1.531, 2.651, 10.032], [4.592, 2.651, 10.032], [7.654, 2.651, 10.032], [0.0, -0.0, 10.032], [3.062, -0.0, 10.032], [6.123, -0.0, 10.032], [10.715, 4.419, 8.748], [6.123, 7.07, 8.748], [9.184, 7.07, 8.748], [9.185, 1.767, 8.748], [4.592, 4.419, 8.748], [7.654, 4.419, 8.748], [7.654, -0.884, 8.748], [3.062, 1.767, 8.748], [6.123, 1.767, 8.748], [12.246, 7.07, 8.748], [7.654, 9.721, 8.748], [4.592, -0.884, 8.748], [9.184, 3.535, 7.644], [4.592, 6.186, 7.644], [7.654, 6.186, 7.644], [7.654, 0.884, 7.644], [3.061, 3.535, 7.644], [6.123, 3.535, 7.644], [6.123, -1.768, 7.644], [1.53, 0.884, 7.644], [4.592, 0.884, 7.644], [10.715, 6.186, 7.644], [6.123, 8.838, 7.644], [9.184, 8.838, 7.644], [12.244, 5.301, 5.5], [7.652, 7.952, 5.5], [10.714, 7.952, 5.5], [10.714, 2.65, 5.5], [6.121, 5.301, 5.5], [9.183, 5.301, 5.5], [9.183, -0.002, 5.5], [4.591, 2.65, 5.5], [7.652, 2.65, 5.5], [13.775, 7.952, 5.5], [3.06, -0.002, 5.5], [6.122, -0.002, 5.5], [15.22, 11.45, 23.704], [11.981, 11.058, 23.749], [16.188, 8.114, 23.766], [18.031, 15.226, 23.81], [14.365, 15.01, 23.769], [18.536, 11.771, 23.724], [17.589, 18.394, 23.81], [21.61, 15.548, 23.828], [17.186, 8.382, 26.666], [13.623, 8.191, 26.386], [9.867, 7.706, 26.505], [20.323, 12.172, 26.466], [16.756, 11.697, 26.434], [13.136, 11.476, 26.585], [19.882, 15.508, 26.502], [16.265, 15.002, 26.496], [15.132, 9.975, 29.224], [11.497, 9.643, 29.224], [15.515, 6.661, 29.224], [18.385, 13.62, 29.224], [14.75, 13.289, 29.224], [18.768, 10.306, 29.224], [18.003, 16.935, 29.224], [22.021, 13.952, 29.224], [17.142, 8.484, 31.7], [13.506, 8.152, 31.7], [9.87, 7.821, 31.7], [20.394, 12.129, 31.7], [16.759, 11.798, 31.7], [13.123, 11.466, 31.7], [20.012, 15.443, 31.7], [16.376, 15.112, 31.7]]}, "structure_relaxed_by_DFT": {"cell_angstrom": [[7.654, -2.651, 0.0], [6.123, 10.605, 0.0], [0.0, 0.0, 37.2]], "elements": ["Ti", "Ti", "Ti", "Ti", "Ti", "Ti", "Ti", "Ti", "Ti", "Ti", "Ti", "Ti", "C", "C", "C", "C", "C", "C", "C", "C", "C", "C", "C", "C", "Ti", "Ti", "Ti", "Ti", "Ti", "Ti", "Ti", "Ti", "Ti", "Ti", "Ti", "Ti", "C", "C", "C", "C", "C", "C", "C", "C", "C", "C", "C", "C", "Ti", "Ti", "Ti", "Ti", "Ti", "Ti", "Ti", "Ti", "Ti", "Ti", "Ti", "Ti", "Si", "Si", "Si", "Si", "Si", "Si", "Si", "Si", "Si", "Si", "Si", "Si", "Ti", "Ti", "Ti", "Ti", "Ti", "Ti", "Ti", "Ti", "Ti", "Ti", "Ti", "Ti", "C", "C", "C", "C", "C", "C", "C", "C", "C", "C", "C", "C", "Ti", "Ti", "Ti", "Ti", "Ti", "Ti", "Ti", "Ti", "Ti", "Ti", "Ti", "Ti", "C", "C", "C", "C", "C", "C", "C", "C", "C", "C", "C", "C", "Ti", "Ti", "Ti", "Ti", "Ti", "Ti", "Ti", "Ti", "Ti", "Ti", "Ti", "Ti", "Si", "Si", "Si", "Si", "Si", "Si", "Si", "Si", "Si", "Si", "Si", "Si", "Pb", "Pb", "Pb", "Pb", "Pb", "Pb", "Pb", "Pb", "Pb", "Pb", "Pb", "Pb", "Pb", "Pb", "Pb", "Pb", "Pb", "Pb", "Pb", "Pb", "Pb", "Pb", "Pb", "Pb", "Pb", "Pb", "Pb", "Pb", "Pb", "Pb", "Pb", "Pb"], "positions_angstrom": [[9.207, 3.49, 21.191], [4.602, 6.137, 21.202], [7.661, 6.148, 21.224], [7.653, 0.901, 21.172], [3.079, 3.539, 21.165], [6.149, 3.511, 21.186], [6.128, -1.747, 21.204], [1.523, 0.91, 21.194], [4.58, 0.896, 21.199], [10.724, 6.17, 21.268], [6.121, 8.841, 21.283], [9.188, 8.832, 21.265], [10.73, 4.405, 20.174], [6.129, 7.07, 20.204], [9.188, 7.058, 20.205], [9.198, 1.755, 20.114], [4.618, 4.396, 20.114], [7.678, 4.394, 20.138], [7.649, -0.868, 20.156], [3.051, 1.771, 20.149], [6.116, 1.764, 20.13], [12.246, 7.059, 20.197], [7.652, 9.712, 20.202], [4.589, -0.884, 20.183], [4.601, 7.952, 18.876], [7.658, 7.949, 18.882], [10.715, 7.941, 18.878], [3.076, 5.298, 18.829], [6.138, 5.295, 18.846], [9.198, 5.298, 18.864], [1.531, 2.648, 18.829], [4.599, 2.645, 18.828], [7.663, 2.645, 18.826], [6.123, 10.593, 18.868], [3.058, -0.014, 18.86], [6.117, -0.003, 18.84], [9.195, 3.533, 17.571], [4.604, 6.187, 17.582], [7.664, 6.186, 17.593], [7.654, 0.876, 17.565], [3.066, 3.53, 17.562], [6.131, 3.531, 17.564], [6.122, -1.778, 17.595], [1.53, 0.872, 17.587], [4.589, 0.873, 17.576], [10.723, 6.182, 17.601], [6.128, 8.83, 17.606], [9.186, 8.828, 17.604], [10.724, 4.423, 16.484], [6.132, 7.072, 16.491], [9.191, 7.067, 16.496], [9.187, 1.763, 16.464], [4.598, 4.418, 16.469], [7.662, 4.421, 16.476], [7.651, -0.898, 16.483], [3.06, 1.754, 16.474], [6.122, 1.759, 16.467], [12.25, 7.064, 16.496], [7.653, 9.71, 16.495], [4.589, -0.898, 16.49], [4.601, 7.955, 14.447], [7.666, 7.954, 14.448], [10.718, 7.95, 14.448], [3.065, 5.313, 14.44], [6.128, 5.31, 14.443], [9.192, 5.309, 14.445], [1.527, 2.638, 14.441], [4.592, 2.653, 14.439], [7.652, 2.658, 14.439], [-0.002, -0.007, 14.447], [3.053, -0.018, 14.446], [6.121, -0.021, 14.443], [10.715, 4.419, 12.421], [6.123, 7.07, 12.421], [9.185, 7.07, 12.421], [9.185, 1.768, 12.421], [4.592, 4.419, 12.421], [7.654, 4.419, 12.421], [7.654, -0.884, 12.421], [3.062, 1.768, 12.421], [6.123, 1.768, 12.421], [12.246, 7.07, 12.421], [7.654, 9.722, 12.421], [4.592, -0.884, 12.421], [9.184, 3.535, 11.312], [4.592, 6.186, 11.312], [7.654, 6.186, 11.312], [7.654, 0.884, 11.312], [3.062, 3.535, 11.312], [6.123, 3.535, 11.312], [6.123, -1.768, 11.312], [1.531, 0.884, 11.312], [4.592, 0.884, 11.312], [10.715, 6.186, 11.312], [6.123, 8.838, 11.312], [9.184, 8.838, 11.312], [4.592, 7.954, 10.032], [7.654, 7.954, 10.032], [10.715, 7.954, 10.032], [3.062, 5.303, 10.032], [6.123, 5.303, 10.032], [9.185, 5.303, 10.032], [1.531, 2.651, 10.032], [4.592, 2.651, 10.032], [7.654, 2.651, 10.032], [0.0, -0.0, 10.032], [3.062, -0.0, 10.032], [6.123, -0.0, 10.032], [10.715, 4.419, 8.748], [6.123, 7.07, 8.748], [9.184, 7.07, 8.748], [9.185, 1.767, 8.748], [4.592, 4.419, 8.748], [7.654, 4.419, 8.748], [7.654, -0.884, 8.748], [3.062, 1.767, 8.748], [6.123, 1.767, 8.748], [12.246, 7.07, 8.748], [7.654, 9.721, 8.748], [4.592, -0.884, 8.748], [9.184, 3.535, 7.644], [4.592, 6.186, 7.644], [7.654, 6.186, 7.644], [7.654, 0.884, 7.644], [3.061, 3.535, 7.644], [6.123, 3.535, 7.644], [6.123, -1.768, 7.644], [1.53, 0.884, 7.644], [4.592, 0.884, 7.644], [10.715, 6.186, 7.644], [6.123, 8.838, 7.644], [9.184, 8.838, 7.644], [12.244, 5.301, 5.5], [7.652, 7.952, 5.5], [10.714, 7.952, 5.5], [10.714, 2.65, 5.5], [6.121, 5.301, 5.5], [9.183, 5.301, 5.5], [9.183, -0.002, 5.5], [4.591, 2.65, 5.5], [7.652, 2.65, 5.5], [13.775, 7.952, 5.5], [3.06, -0.002, 5.5], [6.122, -0.002, 5.5], [15.25, 11.339, 23.643], [12.025, 11.184, 23.665], [16.299, 8.132, 23.7], [17.985, 15.326, 23.729], [14.336, 15.016, 23.688], [18.528, 12.062, 23.66], [17.565, 18.48, 23.714], [21.611, 15.572, 23.708], [17.091, 8.432, 26.64], [13.47, 8.147, 26.367], [9.81, 7.783, 26.394], [20.336, 12.147, 26.443], [16.73, 11.77, 26.39], [13.111, 11.436, 26.536], [19.898, 15.472, 26.393], [16.234, 15.053, 26.462], [15.116, 9.974, 29.104], [11.481, 9.642, 29.104], [15.499, 6.66, 29.104], [18.369, 13.619, 29.104], [14.734, 13.288, 29.104], [18.752, 10.305, 29.104], [17.987, 16.934, 29.104], [22.005, 13.951, 29.104], [17.126, 8.482, 31.581], [13.49, 8.151, 31.581], [9.854, 7.819, 31.581], [20.378, 12.128, 31.581], [16.743, 11.796, 31.581], [13.107, 11.465, 31.581], [19.996, 15.442, 31.581], [16.36, 15.111, 31.581]]}, "work_of_adhesion_is_capped": "The calculated work to part is larger than the metal's own work of cohesion, so the work of adhesion is the latter. The work to part is the interface's, and a margin of under about 0.1 J/m² doesn't settle which would break first.", "run_times": ["search of a film's placings with PET-MAD (176 atoms): 105 s on 16 vCPUs (Intel Xeon).", "r²SCAN+rVV10 relaxation of a slab, 6 runs (32 to 176 atoms): 30 to 571 s each on 16 vCPUs (AMD EPYC, Intel Xeon)."]}